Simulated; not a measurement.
{"formula": "AsP", "space_group": "C2/m", "property": "point defect", "of": {"defect": "Si on P's site"}, "method": {"name": "r²SCAN+rVV10 supercell at one k-point, searched from several starting structures in PBEsol, corrected for its size, and set against HSE06's band edges", "program": "VASP 6.6.1, with our DFT code for the band edges and the permittivity, and pydefect 0.10.1 for the correction", "known_error": "Twenty-four acceptors' levels were 0.26 eV from measured ones on average, and mostly too deep; formation energies were 0.5 eV off for Schottky and Frenkel pairs, nearly all in halides, and a like calculation of neutral oxygen vacancies was 0.8 eV off; those tests had no host whose gap r²SCAN closes."}, "notes": ["Charges from +1 to −3 were calculated, in a supercell of 48 atoms whose images lie 11.0 Å apart. There, at one mean-value k-point, away from Γ, VASP relaxed 13 defect structures with PBEsol, and then, with r²SCAN+rVV10, the best at each charge that the defect held. A relaxation stops, often at its first step in the second functional, once it is predicted to gain under 4 meV more in the first or 8 meV in the second, and that gain is counted. One that runs out of steps may have up to 50 meV left. The size correction (after Kumagai and Oba) uses a static permittivity of 5.8 to 10.9 by axis, from our DFT code's perturbation theory with r²SCAN. That functional gives this crystal next to no gap, so the permittivity is a rough one, from a coarse k-mesh that avoids the points of high symmetry, and with the response to a field in HSE06."], "caution": "Some of these results are doubtful; see the notes after them.", "values": {"host_band_gap_eV": 0.27, "stable_charges": [1, 0], "further_charges_may_be_stable": true, "transition_levels": [{"charges": "+1/0", "above_valence_band_eV": 0.08, "below_conduction_band_eV": 0.19}], "formation_energy_with_fermi_level_at_valence_band_top_eV": {"+1": 0.72, "0": 0.8, "-1": 1.15}, "formation_energy_with_fermi_level_in_mid_gap_eV": 0.8, "growth_for_these_energies": {"favours_the_defect": "most", "chemical_potentials_from_elements_at_0_K_eV": {"Si": -0.52, "P": 0.0}, "in_equilibrium_with": ["the phases into which the crystal would decompose, in its place", "elemental P", "solid SiP₂ from the Materials Project"]}, "unpaired_electrons": {"+1": 0, "0": 1}}, "structure": {"cell": {"a": 10.958, "b": 3.417, "c": 5.94, "beta": 122.3}, "sites": [["As", "4i", 0.1722, 0, 0.338], ["P", "4i", 0.3127, 0, 0.143]], "relaxed_in": "r²SCAN+rVV10", "starting_structure": "a calculated one from the Alexandria database"}, "ground_state": {"method": "r²SCAN+rVV10", "program": "our DFT code", "energy_above_hull_meV_per_atom": 56, "magnetic_order": "none"}, "notes_on_the_results": {"notes": ["Aligned by the mean electrostatic potential, HSE06's valence-band top lies 0.17 eV below r²SCAN+rVV10's, and its conduction-band bottom 0.20 eV above r²SCAN+rVV10's, whose bands overlap by 0.10 eV with the supercell's settings. Since its bands meet or nearly do, r²SCAN+rVV10's edges needn't be the same states as HSE06's, so whatever rests on them is rough. Unless it is said below, a deep level stays put while those edges move, so its depth changes by that edge's shift.", "No negative state was found to be stable in the gap (though the crossing (0/−1) lies only 0.09 eV inside the conduction band).", "At a charge of 0, with one unpaired electron, it has 2 P at 2.34 Å and 1 As at 2.42 Å, where P had 2 P at 2.28 Å and 1 As at 2.37 Å. At a charge of +1, it has 2 P at 2.32 Å and 1 As at 2.41 Å, where P had 2 P at 2.28 Å and 1 As at 2.37 Å.", "These energies put the crystal 56 meV per atom above its competing phases of other formulas, so it is taken as level with them, which narrows the chemical potentials' range or fixes them.", "No growth is in equilibrium with so unstable a crystal. Its own atoms' chemical potentials are on average 0.06 eV higher than those that are used, and one element's may be many times that, which would shift the formation energies, but not the levels.", "The level (+1/0) lies inside r²SCAN's own valence band, and would leave the gap if it moved with that edge to HSE06's. The level (+1/0) lies so near the valence-band top that the charge +1 may not be stable. By a count of its electrons this Si is a single acceptor, with a closed shell at a charge of −1. That misses being stable by no more than this method can err, so it may well be stable. Only the nearest neighbours are listed, so longer bonds may be left out.", "The remaining notes are on the crystal's structure and ground state.", "Another structure of this formula, one from the Materials Project in space group C2/m too but with its atoms arranged differently, lies 31 meV per atom below the crystal.", "The ground state's bands, in r²SCAN+rVV10, touch or overlap only slightly, and that functional can close a real gap."]}, "run_times": {"this_property": ["Our DFT code, r²SCAN single point, 2 runs (4 atoms): 4 s (108 k-points) and 8 s (384 k-points) on 4 vCPUs (AMD EPYC).", "Our DFT code, r²SCAN single point (4 atoms, 2,304 k-points): 10 s on 16 vCPUs (AMD EPYC).", "Our DFT code, r²SCAN single point with band energies, 2 runs (4 atoms, 560 k-points): 8 s (bands at 614 k-points) and 15 s (bands at 2,242 k-points) on 16 vCPUs (AMD EPYC).", "Our DFT code, r²SCAN single point with band energies, 3 runs (4 atoms): from 7 s (225 k-points, bands at 4 k-points) to 11 s (560 k-points, bands at 30 k-points) on 4 vCPUs, summing to 27 s.", "Our DFT code, HSE06 single point with band energies, 4 runs (4 atoms, 189 k-points): from 63 s (bands at 5 k-points) to 99 s (bands at 11 k-points) on 16 vCPUs (Intel Xeon), summing to 5.5 min.", "Our DFT code, r²SCAN DFPT permittivity and Born charges with their ground state (4 atoms, 108 k-points): 3.5 min on 4 vCPUs (Intel Xeon).", "Our DFT code, HSE06 DFPT permittivity and Born charges with their ground state (4 atoms, 108 k-points): 27 min on 16 vCPUs (Intel Xeon).", "Our DFT code, r²SCAN DFPT Γ-point phonons with their ground state (4 atoms, 108 k-points): 15 s on 16 vCPUs (Intel Xeon).", "pydefect, finite-size charge corrections, 13 runs: 1 to 3 s each on 4 vCPUs (AMD EPYC), summing to 30 s.", "Its runs, timed or not, include those on the perfect crystal, and any on an element, but not those behind its hull of competing phases."]}}